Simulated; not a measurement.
{"formula": "TmMn6Ge6", "space_group": "P6/mmm", "property": "orbital make-up of the electronic states", "method": {"name": "r²SCAN, with Löwdin's projections of the states", "program": "our DFT code", "known_error": "In our tests on 61 crystals, our DFT code and VASP agreed within 0.05 eV on a centre and 1 point on a share nine times in ten, but another choice of orbitals often changes a share by 10 to 60% of itself, and typically moves a centre by 0.1 eV, or by 0.3 for an early metal's d and 0.7 for a metal's p."}, "notes": ["Our DFT code projects the states on free atoms' orbitals, made orthogonal by Löwdin's method, and our own script averages over energy, so counts and shares are approximate.", "A shell's centre is the mean energy of the middle 80% of its filled states, over all its element's atoms, and its marks are the means around their 10% and 90% points. Its count includes its share of the bonds, so a formally empty shell has one too.", "Energies are from the Fermi level, and states are counted down to −12 eV, or −17 for Tm 5d, Ge 4s and Ge 4p. A shell may have gaps between its marks, so its centre is a mean and needn't be a level. Weight in a distant band can pull a mark far out, and the centre too.", "Densities of states are of both spins, and are converged to about 5%, except beside narrow peaks and in dips. Those at the Fermi level are averaged over about 0.1 eV, so beside a steep edge they take in its tail.", "The rest of the states lies in shells that aren't named, such as most elements' outer s, or in no orbital, as between the atoms. Most metals' empty p shells aren't projected on, so their neighbours' counts and shares take in part of that weight.", "The d shell of Tm is wide enough to take in part of the neighbours' states, so its weight in the filled states and at the Fermi level can be too high.", "The remaining notes are on the crystal's structure and ground state.", "Tm is calculated as trivalent, with its 4f electrons held in the core, so their moment and levels are left out. Its PAW file is pslibrary's, regenerated with an added f projector that was set by agreement with VASP.", "r²SCAN can give a metal moments that are too large, or that the real one lacks, and can choose the wrong order."], "structure": {"cell": {"a": 5.162, "c": 8.12}, "sites": [["Tm", "1a", 0, 0, 0], ["Mn", "6i", 0.5, 0, 0.2509], ["Ge", "2c", "1/3", "2/3", 0], ["Ge", "2d", "1/3", "2/3", 0.5], ["Ge", "2e", 0, 0, 0.3433]], "relaxed_in": "r²SCAN", "starting_structure": "a measured one from the Crystallography Open Database"}, "values": {"filled_shells": {"Tm 5d": {"electrons_per_atom": 2.5, "centre_eV": -3.22, "lower_mark_eV": -9.0, "upper_mark_eV": -0.6}, "Mn 3d": {"electrons_per_atom": 5.9, "centre_eV": -2.08, "lower_mark_eV": -4.3, "upper_mark_eV": -0.7}, "Ge 4s": {"electrons_per_atom": 1.4, "centre_eV": -8.99, "lower_mark_eV": -11.4, "upper_mark_eV": -4.4}, "Ge 4p": {"electrons_per_atom": 2.9, "centre_eV": -3.57, "lower_mark_eV": -7.5, "upper_mark_eV": -1.1}}, "states_at_the_fermi_level_per_eV_per_atom": 0.24, "mean_states_per_eV_per_atom_in_ranges_from_the_fermi_level": {"−1.5 to 0 eV": 0.91, "−0.3 to 0 eV": 0.34, "0 to 0.3 eV": 0.3, "0 to 1.5 eV": 0.49}, "shares_at_the_fermi_level_percent": {"Mn 3d": 69, "Ge 4p": 18, "Tm 5d": 7, "Ge 4s": 1, "the rest": 5}, "states_at_the_fermi_level_per_eV_per_atom_of_its_element": {"Tm 5d": 0.23, "Mn 3d": 0.36, "Ge 4s": 0.007, "Ge 4p": 0.093}}, "ground_state": {"method": "r²SCAN", "program": "our DFT code", "energy_above_hull_meV_per_atom": 11, "magnetic_order_without_4f_moments": "antiferromagnetic"}, "notes_on_the_results": {"notes": ["Within 1.5 eV of the Fermi level the density of states, per eV and atom and averaged over about 0.1 eV, is highest (1.40) at −1.05 eV. Within 1.5 eV of the Fermi level it is lowest (0.24) at the Fermi level."]}, "run_times": {"this_property": ["Our DFT code, r²SCAN single point with density of states (26 atoms, 192 k-points, 900-point k-mesh for the density of states, spin-polarised): 71 s on 16 vCPUs (AMD EPYC)."]}}